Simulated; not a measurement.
{"formula": "Bi6O7Cl3F", "space_group": "Pnma", "property": "effective masses", "method": {"name": "r²SCAN without spin–orbit coupling or phonons, as the bare bands' conductivity masses, averaged over each edge's carriers at 300 K", "program": "The DFT code and BoltzTraP2 26.3.1"}, "notes": ["A carrier's mass is the harmonic mean over directions.", "The distance to the next band is the least at one k-point, among the states within 0.1 eV of the edge.", "Spin–orbit coupling on its heavy atoms can change the masses markedly.", "Coordinates of k are in the reciprocal axes of the conventional cell.", "The remaining notes are on the crystal's structure and ground state.", "With spin–orbit coupling a gap in r²SCAN is usually too narrow, so it needn't be nearer the real one than the gap without."], "caution": "Some of these results are doubtful; see the notes after them.", "values": {"electron_mass_mₑ": 0.84, "electron_masses_by_direction_mₑ": {"along b": 0.42, "along a": 1.0, "along c": 5.9}, "electron_density_of_states_mass_mₑ": 1.4, "effective_density_of_conduction_states_at_300_K_per_cm3": 4.2e+19, "conduction_bottom_at": "Γ", "distance_to_the_next_conduction_band_eV": 0.0, "hole_mass_mₑ": 3.4, "hole_masses_by_direction_mₑ": {"along a": 2.5, "along b": 4.3, "along c": 4.3}, "hole_density_of_states_mass_mₑ": 4.6, "effective_density_of_valence_states_at_300_K_per_cm3": 2.4e+20, "valence_top_at": "near k = (0, 0.41, 0)", "distance_to_the_next_valence_band_eV": 0.0}, "structure": {"cell": {"a": 20.446, "b": 3.83, "c": 15.466}, "sites": [["Bi", "4c", 0.0557, 0.25, 0.0621], ["Bi", "4c", 0.0788, 0.25, 0.7716], ["Bi", "4c", 0.0985, 0.25, 0.3429], ["Bi", "4c", 0.2581, 0.25, 0.9109], ["Bi", "4c", 0.2701, 0.25, 0.213], ["Bi", "4c", 0.4374, 0.25, 0.0618], ["O", "4c", 0.0308, 0.25, 0.6487], ["O", "4c", 0.0426, 0.25, 0.464], ["O", "4c", 0.2133, 0.25, 0.344], ["O", "4c", 0.2055, 0.25, 0.7822], ["O", "4c", 0.367, 0.25, 0.9026], ["O", "4c", 0.3775, 0.25, 0.2153], ["O", "4c", 0.5003, 0.25, 0.5605], ["Cl", "4c", 0.1945, 0.25, 0.5614], ["Cl", "4c", 0.357, 0.25, 0.6859], ["Cl", "4c", 0.3626, 0.25, 0.4414], ["F", "4c", 0.0033, 0.25, 0.1961]], "relaxed_in": "r²SCAN", "starting_structure": "a measured one from the Crystallography Open Database"}, "ground_state": {"method": "r²SCAN", "program": "dft", "energy_above_hull_meV_per_atom": 0, "magnetic_order": "none"}, "notes_on_the_results": {"notes": ["The remaining notes are on the crystal's structure and ground state.", "The ground state's band edges weren't searched for again with spin–orbit coupling, so its gap with that may be too wide.", "Without spin–orbit coupling, a wide gap in r²SCAN of an oxide of Bi is typically within about 10% of the measured edge of absorption."], "on_the_method": {"known_error": "We have no test on bands as narrow as its holes', whose masses depend strongly on the functional, and whose real carriers often hop as small polarons."}}, "run_times": {"this_property": ["r²SCAN single point with band energies, 7 runs (68 atoms, 10 k-points): from 26 s (bands at 1 k-point) to 13 min (bands at 320 k-points) on 16 vCPUs (Intel Xeon), summing to 34 min.", "BoltzTraP2, band interpolation and Boltzmann transport (68 atoms, 22 bands, 327 irreducible k-points): 11 s on 4 vCPUs (Intel Xeon).", "Together these used 9.2 vCPU-hours."]}}